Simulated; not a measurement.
{"formula": "CuSnTeO6", "space_group": "C2/c", "property": "electric field gradients and quadrupole couplings", "method": {"name": "r²SCAN+U (U = 3 eV on Cu)", "program": "dft", "known_error": "In our tests on 74 crystals, none a known magnet or with a U, 83 quadrupole couplings lay typically 10% from the measured ones, but small ones can be far off, and in four salts with nearly degenerate d orbitals Fe's Mössbauer splittings were mostly 1.6 to 3 times too large."}, "notes": ["The gradients are for atoms at rest. Vzz is the tensor's principal value of largest size. A coupling is the size of eQVzz/h, for the isotope's tabulated quadrupole moment Q (Stone, IAEA, INDC(NDS)-0833, 2021). A site's number counts its element's sites in the structure's order.", "Spin–orbit coupling is left out, which can move the gradients at and beside Sn and Te. In our tests it moved some heavy elements' by next to nothing, and Bi's in Bi₂Se₃ by over half.", "The gradients are those of the magnetic state, whose order, uneven filling of the orbitals or slight distortion can give a site a gradient or an asymmetry that the structure's symmetry forbids. Where it makes a site's atoms differ, the largest is given. An NQR line leaves out the hyperfine field of that order, which would split it.", "The remaining notes are on the crystal's structure and ground state.", "In our tests on ten oxides and oxychlorides of divalent Cu, the gap in r²SCAN with a U missed measured ones by 0.4 eV on average, and was from 1.0 too narrow to 0.4 too wide.", "r²SCAN+U can choose the wrong magnetic order, or give one to a crystal that really has none.", "With a U, an order of the d orbitals can distort a crystal far more than it really does."], "caution": "Some of these results are doubtful; see the notes after them.", "values": {"sites": {"Cu": {"Vzz_1e21_V_per_m2": -20.5, "asymmetry": 0.69, "Vzz_axis": "at 87° to its shortest bond (to O)", "isotope": "63Cu", "quadrupole_coupling_size_MHz": 109, "highest_NQR_line_MHz": 58.7}, "Sn": {"Vzz_1e21_V_per_m2": 10.6, "asymmetry": 0.95}, "Te": {"Vzz_1e21_V_per_m2": 8.45, "asymmetry": 0.33}, "O1": {"Vzz_1e21_V_per_m2": -12.2, "asymmetry": 0.59, "isotope": "17O", "quadrupole_coupling_size_MHz": 7.53, "highest_NQR_line_MHz": 2.13}, "O2": {"Vzz_1e21_V_per_m2": -11.8, "asymmetry": 0.83, "isotope": "17O", "quadrupole_coupling_size_MHz": 7.29, "highest_NQR_line_MHz": 1.98}, "O3": {"Vzz_1e21_V_per_m2": -12.0, "asymmetry": 0.66, "isotope": "17O", "quadrupole_coupling_size_MHz": 7.43, "highest_NQR_line_MHz": 2.08}}}, "structure": {"cell": {"a": 5.113, "b": 9.228, "c": 8.987, "beta": 90.02}, "sites": [["Cu", "4a", 0, 0, 0], ["Sn", "4e", 0, 0.3091, 0.25], ["Te", "4e", 0, 0.638, 0.25], ["O", "8f", 0.1552, 0.4844, 0.1336], ["O", "8f", 0.1644, 0.2142, 0.6345], ["O", "8f", 0.1836, 0.1451, 0.1267]], "relaxed_in": "r²SCAN+U (U = 3 eV on Cu)", "starting_structure": "a calculated one from the Alexandria database"}, "ground_state": {"method": "r²SCAN+U", "program": "dft", "energy_above_hull_meV_per_atom": 78, "magnetic_order": "antiferromagnetic"}, "notes_on_the_results": {"notes": ["By Löwdin's projections, Cu's d orbitals hold 9.21 electrons, and dxy + dx²−y² − (dxz + dyz)/2 − dz² is −0.68, with z along the axis of Vzz. These counts move charge from anions to cations, so they compare only between sites with like neighbours, and to about 0.03 electron. A positive imbalance makes Vzz more positive, but uneven p orbitals, which aren't counted, often outweigh it.", "Where the asymmetry is near 1, Vzz's sign and axis say little.", "The remaining notes are on the crystal's structure and ground state.", "The crystal's relaxation began in space group P-31c with 18 atoms in the primitive cell, and didn't keep that symmetry.", "The electrons with a U may settle in several states, and this is the lowest that a search found in this cell."]}, "run_times": {"this_property": ["r²SCAN+U single point with electric field gradients (36 atoms, 90 k-points, spin-polarised): 48 s on 16 vCPUs (AMD EPYC).", "r²SCAN+U single point (36 atoms, 90 k-points, spin-polarised): 57 s on 16 vCPUs (AMD EPYC).", "Together these used 28 vCPU-minutes."]}}